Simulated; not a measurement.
{"fragment": "AlCl3", "formula": "AlCl3", "covered_by": "Cl*, 6 in the cell, or 5.6 a nm²", "face": "RuAl(100)", "about": "Part of a network of reactions for the thermal atomic layer deposition of RuAl on itself. The slab was cut from the crystal at rev-vdW-DF2's lattice (a = 2.993 Å), and is 8.8 Å thick, with its lowest 57% of atoms held and Al outermost. In rev-vdW-DF2 it had the lowest surface energy of 8 endings of 5 low-index faces that aren't polar, each in its smallest cell, at chemical potentials midway between those of the film's equilibria with its two neighbouring solids. In rev-vdW-DF2's tests of this slab with Cl, CO and an adatom, a finer k-mesh than the energies' moved an energy of adsorption by up to 0.02 eV (0.9%), a wider cell (where the site was the same) by 0.02 eV (0.9%), and more held layers by 0.02 eV (1.2%), where the percentages are of those energies' mean size.", "method": "Plane-wave PAW DFT in our DFT code. rev-vdW-DF2 made the structures and vibrations, from starts that learned potentials proposed, and r²SCAN+rVV10, optB88-vdW and RPBE are single points on those structures. optB88-vdW is close kin to rev-vdW-DF2, so their agreement shows little. RPBE has no dispersion, so it binds large fragments too weakly, to the slab and to each other. A star marks what is adsorbed. Energies are electronic, with no zero-point energy unless they say so. PET-MAD ran with D3 dispersion. The slab is Al48Ru36, with its lowest 48 atoms held, in a cell of 1.07 nm² by 25 Å, with a dipole correction. Its k-mesh is 2×2 shifted for structures and 3×3 for energies, which are extrapolated from a Gaussian smearing of 0.2 eV. Each energy had a search for lower electronic states. rev-vdW-DF2's also tested for a magnet, and the other methods have spin only where it found one. In a bond or a structure the slab's atoms are marked (s) and the layer's (l), and z is from the slab's highest atom under the layer alone. Atoms count as bonded within 1.22 times the sum of their covalent radii plus 0.1 Å, and hollows of different stacking aren't told apart. Wavenumbers are with the slab held still, so by the reduced mass the stretch of a bond to one of its atoms is too low, by up to about half where that atom is much the lighter. The layer is held still too, so the stretch of a heavy atom's bond to one of its light atoms can be several times too low. The layer's copies are spectators, and whatever the equation names is added to them. Every structure has that same count, which stay whole on the slab but are arranged anew, and its energy is taken against the layer alone, as its own search arranged it, which needn't be the lowest way. What is added can squeeze the spectators into the rest of a small cell, which can cost more than on a wide face at this coverage. Only a metal atom that is added, bare or in a complex, may bond to spectators, and not if one of its ligands is their like. Any other bond to one counts as another species, and so as another step. Whether such a layer would form, or last at a process's temperature, isn't tested here.", "the_layer_alone_in_rev-vdW-DF2": {"copies_by_their_bonds": {"Cl to 1 Al": 3, "Cl to 2 Al": 3}}, "known_errors": ["Against 9 binding energies of H, O and small molecules on Ru, Rh and Ir, derived from measurements, the mean absolute error was 0.33 eV (29% of the mean size) in rev-vdW-DF2, 0.49 (43%) in r²SCAN+rVV10, 0.33 (29%) in optB88-vdW and 0.29 (25%) in RPBE. In rev-vdW-DF2, all of them were too strong. RPBE's error is mostly that of NH₃ and two alkanes, which it binds too weakly or not at all. In rev-vdW-DF2, 7 differences between them of over 0.2 eV (0.61 on average) were 25% off, and 100% had the right sign. So rev-vdW-DF2 missed our pass mark (0.2 eV and 25%, with differences under 50% off and 85% right in sign). Trends between faces are barely tested. No measured case had a halogen, a precursor or a large ligand, or was on Mo or a compound.", "In all 26 whole reactions that were checked against tabulated enthalpies (of metal halides, carbonyls and RuO₄), all four methods put the way from the gaseous precursor to the film too far uphill, by a mean 1.6 to 1.9 eV a molecule (47% to 57% of the mean size). Their spread doesn't show this error, and how it's shared among the steps is unknown.", "That check is of clean faces. Among spectators only two values were checked, water's binding among O on Ru and CO's barrier to burning among O on Rh (with 0.44 of a layer, against the measured 0.5), and the mean absolute error was 0.18 eV (20% of the mean size) in rev-vdW-DF2, 0.33 (37%) in r²SCAN+rVV10, 0.18 (21%) in optB88-vdW and 0.27 (30%) in RPBE. These are too few for a pass.", "A lower arrangement may exist. A fragment that is no step's reactant has seldom had such a start.", "Of 161 random states and tops on covered faces, a search twice as long from another seed found one lower by over 0.1 eV for 29 (18%), by 1.12 eV at most, and only a higher one for 25. It found one for 1 of the 2 that had none.", "In 14 random cases with no spin in the narrower cells, VASP's r²SCAN+rVV10 gave the saddles' heights over their two ends within 0.008 eV of this program's on average (1.0% of their mean size), and 0.04 eV at worst."], "search": "The learned potential PET-MAD relaxed 56 starts, and then 32 changes to the lowest. The starts brought the free molecule down onto the layer or into a hole in it, or took its poses from the clean face, so a lower form may lie behind a barrier. Some were set aside, as it bonded to a spectator (31 starts). Another learned potential relaxed the lowest again. DFT relaxed 4 of the proposed structures.", "reaction": "AlCl3(g) → AlCl3*", "its_energy_eV": {"covered": {"rev-vdW-DF2": -2.05, "r²SCAN+rVV10": -2.27, "optB88-vdW": -2.08, "RPBE": -0.46, "range": "1.81 eV, 106% of their mean size (0.22 eV without RPBE)", "signs": "agree"}, "clean": {"rev-vdW-DF2": -2.54, "r²SCAN+rVV10": -2.66, "optB88-vdW": -2.57, "RPBE": -1.67}}, "rise_from_the_clean_face_eV": {"rev-vdW-DF2": 0.49, "r²SCAN+rVV10": 0.39, "optB88-vdW": 0.5, "RPBE": 1.22, "range": "0.83 eV, 128% of their mean size (0.11 eV without RPBE)", "signs": "agree"}, "in_rev-vdW-DF2": {"bonded": "Al to 4 Al and 1 Ru; Cl to 1 Al (×3)", "bonded_on_the_clean_face": "Al to 4 Al and 1 Ru; Cl to 1 Al (×3)", "bonds_to_the_slab_Å": {"Al1–Ru(s)": [2.54], "Al1–Al(s)": [2.67, 2.77, 2.79, 2.99], "Cl2–Al(s)": [2.55], "Cl3–Al(s)": [2.43], "Cl4–Al(s)": [2.34]}, "own_bonds_Å": {"Al1–Cl2": 2.19, "Al1–Cl3": 2.22, "Al1–Cl4": 2.27}, "bader_charge_e": -0.35, "bader_charges_e": {"Al1": 2.14, "Cl2": -0.82, "Cl3": -0.83, "Cl4": -0.84}, "work_function_eV": {"the_layer_alone": 5.76, "with_it": 5.63}, "to_the_nearest_spectators_Å": ["Cl4–Cl(l) 3.44", "Cl2–Cl(l) 3.45", "Cl3–Cl(l) 3.48"], "structure_Å": "Al1 0.00 0.00 1.46; Cl2 1.15 -1.65 2.34; Cl3 -0.05 2.05 2.30; Cl4 -2.06 -0.65 2.16; Ru(s) 0.21 0.05 -1.07; Al(s) -0.18 2.28 -0.11; Al(s) 2.46 0.55 -0.15; Al(s) -2.07 -0.43 -0.17; Al(s) 0.72 -2.18 -0.12; Cl(l) -3.83 2.29 1.85; Cl(l) 2.38 -4.83 1.81; Cl(l) 1.77 5.01 2.02"}, "run_times": ["a search for a fragment's layers with the learned potential PET-MAD (104 atoms): 2,814 s on 16 vCPUs (AMD EPYC).", "anneals by molecular dynamics, and relaxations with a learned potential, and not DFT (90 atoms): 114 s on one shared H100.", "relaxations with a learned potential, and not DFT, 2 runs (90 to 94 atoms): 1 to 2 s each on one shared H100.", "rev-vdW-DF2 relaxation of a slab in our DFT code, 9 runs (90 to 94 atoms): 51 to 356 s each on 16 vCPUs (AMD EPYC, Intel Xeon).", "rev-vdW-DF2 single point on a slab in our DFT code, with a search for lower electronic states, 3 runs (90 to 94 atoms): 25 to 278 s each on 16 vCPUs (AMD EPYC).", "a search for a fragment's poses with the learned potential PET-MAD (88 atoms): 437 s on 16 vCPUs (AMD EPYC).", "a search for a fragment's poses among spectators with the learned potential PET-MAD (94 atoms): 461 s on 16 vCPUs (Intel Xeon).", "r²SCAN+rVV10 single point on a slab in our DFT code, with a search for lower electronic states, 2 runs (90 to 94 atoms): 107 to 163 s each on 16 vCPUs (AMD EPYC).", "optB88-vdW single point on a slab in our DFT code, with a search for lower electronic states, 2 runs (90 to 94 atoms): 56 to 80 s each on 16 vCPUs (AMD EPYC, Intel Xeon).", "RPBE single point on a slab in our DFT code, with a search for lower electronic states, 2 runs (90 to 94 atoms): 39 to 41 s each on 16 vCPUs (AMD EPYC).", "rev-vdW-DF2 force constants of an adsorbate by finite differences in our DFT code (94 atoms): 1,153 s on 16 vCPUs (Intel Xeon)."]}